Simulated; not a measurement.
{"formula": "ZrTaO4", "space_group": "P2_1/c", "property": "surface energy and work function", "of": {"face": "(0 0 1)", "termination": "O, with O at 0.15 Å and ZrTa at 0.88 Å beneath it as cut"}, "method": {"name": "r²SCAN on a slab", "program": "dft", "known_error": "In our r²SCAN tests on four faces of Fe and Ni, work functions were 0.25 to 1.0 eV too low, and Fe's mean surface energy matched measurement; other magnets' are untested."}, "notes": ["The slab was started in the crystal's magnetic order, and no other was tried at the face.", "The surface stress is rough: in our test on one face of a metal, it went from 0.8 to 1.9 N/m with the mesh and the thickness.", "The cut breaks 7.1 Ta–O (2.04 Å) and 7.1 Zr–O (2.13 Å) bonds per nm², for the two new faces together.", "The slab is bare and stoichiometric. A learned potential (PET-OMat) chose its cut and starting positions, from which r²SCAN relaxed it, with its middle held. A reconstruction may have been missed, and no other thickness was tried.", "The values leave out spin–orbit coupling.", "The remaining notes are on the crystal's structure and ground state.", "Without a U, r²SCAN can turn an insulating oxide or halide with moments into a metal.", "r²SCAN can give a metal moments that are too large, or that the real one lacks, and can choose the wrong order."], "caution": "Some of these results are doubtful; see the notes after them.", "structure": {"cell": {"a": 5.774, "b": 4.85, "c": 5.79, "beta": 114.03}, "sites": [["Zr", "2a", 0, 0, 0], ["Ta", "2d", 0.5, 0, 0.5], ["O", "4e", 0.1616, 0.1907, 0.3621], ["O", "4e", 0.3631, 0.7092, 0.6654]], "relaxed_in": "r²SCAN", "starting_structure": "a calculated one from the Alexandria database", "slab": {"atoms": 24, "thickness_A": 10.6, "surface_cell": {"a": 4.85, "b": 5.77, "gamma": 90.0}}}, "values": {"surface_energy_J_per_m2": 1.38, "work_function_eV": 3.55, "tensile_surface_stress_averaged_over_directions_N_per_m": 1.3, "outer_atoms_move_out_from_slab_middle_A": {"O": -0.21}}, "ground_state": {"method": "r²SCAN", "program": "dft", "energy_above_hull_meV_per_atom": 117, "magnetic_order": "ferromagnetic", "kind_of_order_is_decided_in_this_method": false}, "notes_on_the_results": {"notes": ["The final run leaves forces of up to 0.22 eV/Å, so the slab isn't fully relaxed.", "The final run lies 0.02 J/m² below the end of the relaxation, so it may be in another state of its spins or orbitals, in which the atoms weren't relaxed.", "The remaining notes are on the crystal's structure and ground state.", "The magnetic order is undecided, since the lowest states are too close to rank with confidence."]}, "run_times": {"this_property": ["The learned potential PET-OMat, first guess at the structure, which DFT may not use (12 atoms): 9 s on 4 vCPUs (AMD EPYC).", "The learned potential PET-OMat, screening and relaxations of candidate slabs, 3 runs (at most 96 atoms): from 1.8 min (1 face) to 6.8 min (13 faces) on 16 vCPUs, summing to 11 min.", "r²SCAN relaxation in a fixed cell, 3 runs (spin-polarised, cell with vacuum): from 74 s (24 atoms, 56 k-points, 7 steps) to 3.8 min (36 atoms, 49 k-points, 9 steps) on 16 vCPUs, summing to 6.9 min.", "r²SCAN single point, 6 runs (spin-polarised): from 36 s (12 atoms, 1,400 k-points) to 6.7 min (36 atoms, 72 k-points, cell with vacuum) on 16 vCPUs, summing to 14 min.", "r²SCAN single point with band energies (36 atoms, 100 k-points, bands at 38 k-points, spin-polarised, cell with vacuum): 2.6 min on 16 vCPUs (AMD EPYC).", "Together these used 9.0 vCPU-hours.", "These runs were for 3 cuts of its faces together."]}}